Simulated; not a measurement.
{"series": "SiH2I2* → SiH2I* + I* on NbSi₂(10-12)", "what_changes": "the layer that covers the face", "about": "These values are gathered from the members' own records, and the series may have further members that aren't given here. A pair of members is compared in the methods that have both. The methods disagree on it if two put it in opposite orders, each by more than any stated margin, and it's otherwise too close to tell if one is within that margin. Signs are counted likewise. A percentage is null where the mean size is within the margin. Agreement between methods doesn't show that they're right.", "quantities": [{"quantity": "the top above the free molecule, in eV", "methods_and_checks": ["Plane-wave PAW DFT. rev-vdW-DF2 made the structures and vibrations, from starts that learned potentials proposed, and r²SCAN+rVV10, optB88-vdW and RPBE are single points on those structures. optB88-vdW is close kin to rev-vdW-DF2, so their agreement shows little. RPBE has no dispersion, so it binds large fragments too weakly, to the slab and to each other. A star marks what is adsorbed. Energies are electronic, with no zero-point energy unless they say so. PET-MAD ran with D3 dispersion. A covered cell keeps its whole layer, and no barrier to getting through that is counted. Against 15 barriers of small molecules on Ru, Rh, Ir and NiAl, derived from measurements (three are those of functionals that match molecular beams, one of them RPBE), the mean absolute error was 0.41 eV (46% of the mean size) in rev-vdW-DF2, 0.50 (55%) in r²SCAN+rVV10, 0.35 (39%) in optB88-vdW and 0.16 (18%) in RPBE. On average rev-vdW-DF2 put the 7 from the gas 0.56 eV (77%) too low, the 5 splittings on the surface 0.29 eV (31%) too low and the 3 recombinations 0.28 eV (22%) too high. In rev-vdW-DF2, 29 differences between them of over 0.2 eV (0.87 on average) were 58% off, and 86% had the right sign. So rev-vdW-DF2 missed our pass mark (0.2 eV and 25%, with differences under 50% off and 85% right in sign). RPBE met it. Trends between faces are barely tested. No measured case had a halogen, a precursor or a large ligand, or was on Mo or a silicide. That check is of clean faces. Among spectators only two values were checked, water's binding among O on Ru and CO's barrier to burning among O on Rh (with 0.44 of a layer, against the measured 0.5), and the mean absolute error was 0.18 eV (20% of the mean size) in rev-vdW-DF2, 0.33 (37%) in r²SCAN+rVV10, 0.18 (21%) in optB88-vdW and 0.27 (30%) in RPBE. These are too few for a pass."], "members": [{"member": "none", "rev-vdW-DF2": -1.55, "r²SCAN+rVV10": -1.6, "optB88-vdW": -1.48, "RPBE": -0.3}, {"member": "N(CH3)2*, 6 in the cell, or 3.9 a nm²", "note": "On the lowest proposed path DFT couldn't converge this step's saddle, so the barrier is only an estimate, which may be too high or too low. Its own record lists doubts. ", "rev-vdW-DF2": 0.35, "r²SCAN+rVV10": 0.31, "optB88-vdW": 0.33, "RPBE": 2.52}, {"member": "I*, 8 in the cell, or 5.2 a nm²", "note": "Its own record lists doubts.", "r²SCAN+rVV10": 0.52, "optB88-vdW": 0.36, "RPBE": 1.91}, {"member": "Br*, 10 in the cell, or 6.5 a nm²", "note": "Its own record lists doubts. ", "rev-vdW-DF2": 1.1, "r²SCAN+rVV10": 1.33, "optB88-vdW": 1.09, "RPBE": 2.82}, {"member": "CH3*, 12 in the cell, or 7.8 a nm²", "note": "The I–Si distance is already 3.20 Å in the minimum before this saddle, which is past what counts as a bond. Its own record lists doubts. ", "r²SCAN+rVV10": 0.5, "optB88-vdW": 0.35, "RPBE": 2.32}, {"member": "CH3O*, 12 in the cell, or 7.8 a nm²", "note": "Its own record lists doubts. ", "rev-vdW-DF2": 2.47, "r²SCAN+rVV10": 2.43, "optB88-vdW": 2.38, "RPBE": 5.11}, {"member": "Cl*, 14 in the cell, or 9.1 a nm²", "note": "Its own record lists doubts. ", "r²SCAN+rVV10": 2.8, "optB88-vdW": 2.28, "RPBE": 4.31}, {"member": "Si*, 21 in the cell, or 13.7 a nm²", "note": "Its own record lists doubts. ", "r²SCAN+rVV10": -0.37, "optB88-vdW": -0.52, "RPBE": 0.72}, {"member": "F*, 25 in the cell, or 16.3 a nm²", "note": "On the lowest proposed path DFT couldn't converge this step's saddle, so the barrier is only an estimate, which may be too high or too low. Its own record lists doubts. ", "rev-vdW-DF2": 1.95, "r²SCAN+rVV10": 1.99, "optB88-vdW": 1.79, "RPBE": 3.03}, {"member": "Nb*, 26 in the cell, or 16.9 a nm²", "note": "On the lowest proposed path DFT found no saddle, and its start relaxed straight to the products. Its own record lists doubts.", "rev-vdW-DF2": -1.27, "r²SCAN+rVV10": -1.31, "optB88-vdW": -1.32, "RPBE": -0.51}]}]}